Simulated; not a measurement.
{"formula": "RbF", "space_group": "Pm-3m", "property": "Bader charges", "method": {"name": "r²SCAN, with Bader's analysis of the density", "program": "our DFT code", "known_error": "In our tests on over 100 crystals, our DFT code's and VASP's mean charges of an element differed by 0.01 e in the median, and by about 0.3 e at most, in perchlorates, where our DFT code's match a calculation with all the electrons."}, "notes": ["A Bader charge is not an oxidation state: in a salt it's usually smaller, and in an alloy it also counts how the atoms share the space.", "Our own script averages the atoms' charges, and gives any maximum of the density on a bond between two like atoms of a non-metal or metalloid to those atoms.", "The remaining notes are on the crystal's structure and ground state.", "A real form can lie above another if it is made at high pressure or temperature. DFT can also misrank two forms, as r²SCAN puts rutile above anatase, and hcp Co above bcc.", "The gap of a halide in r²SCAN is typically 25 to 35% too narrow, by our tests."], "values": {"mean_charges_e": {"Rb": 0.88, "F": -0.88}, "mean_basin_volumes_Å3": {"Rb": 22.2, "F": 16.3}}, "structure": {"cell": {"a": 3.376}, "sites": [["Rb", "1a", 0, 0, 0], ["F", "1b", 0.5, 0.5, 0.5]], "relaxed_in": "r²SCAN", "starting_structure": "a calculated one from the Materials Project"}, "ground_state": {"method": "r²SCAN", "program": "our DFT code", "energy_above_hull_meV_per_atom": 52, "magnetic_order": "none"}, "notes_on_the_results": {"notes": ["The remaining notes are on the crystal's structure and ground state.", "The crystal lies 52 meV per atom above another structure of this formula, a measured one (COD 9008708) in space group Fm-3m."]}, "run_times": {"this_property": ["Our DFT code, r²SCAN single point with Bader charges (2 atoms, 11×11×11 k-mesh): 2 s on 4 vCPUs (AMD EPYC)."]}}